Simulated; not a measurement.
{"formula": "CsFeMo2O8", "space_group": "P-3m1", "property": "magnetocrystalline anisotropy and orbital moments", "method": {"name": "r²SCAN with spin–orbit coupling, in the projected form, by second variation", "program": "dft", "known_error": "On insulators with first-row d³ or high-spin d⁵ ions in our tests, it missed the measured anisotropy by up to 0.35 meV per magnetic atom. On eight of those in the DFT code, second variation missed by up to 0.13 meV, which was half of that crystal's measured value, and gave the wrong sign for one with a tiny anisotropy. r²SCAN has no unique form for spins that can tilt. On 60 random magnets with small cells, in the DFT code but with older PAW data and coarser k-meshes, the spin–orbit part in its multicollinear form, which we trust less, differed from the projected form's by a median of 21%, and had the other sign for 6. In the projected form, second variation came within 10% of self-consistent runs for 56 of the 58 of those that had both."}, "notes": ["These values belong to the calculated collinear order, which may well not be the real one, and another order would have others.", "The anisotropy is for 0 K, and includes the dipolar energy. We haven't tested the orbital moments against measurements.", "An element's sites are numbered as they come in the structure.", "The remaining notes are on the crystal's structure and ground state.", "In our tests on oxides, the gap in r²SCAN with a U missed measured ones by 0.5 eV on average, and was about as often too wide as too narrow.", "r²SCAN+U can choose the wrong magnetic order, or give one to a crystal that really has none."], "caution": "Some of these results are doubtful; see the notes after them.", "values": {"anisotropy_constant_MJ_per_m3": 0.026, "anisotropy_energy_meV_per_magnetic_atom": 0.036, "easy_axis": "a", "hard_axis": "[−0.10 −0.21 1]", "direction_is_clear_of_the_known_error": false, "orbital_moments_μB": {"spins along a": {"Fe": 0.01}, "spins along [0.50 1 0.08]": {"Fe": 0.01}}}, "structure": {"cell": {"a": 5.726, "c": 8.026}, "sites": [["Cs", "1a", 0, 0, 0], ["Fe", "1b", 0, 0, 0.5], ["Mo", "2d", "1/3", "2/3", 0.2856], ["O", "2d", "1/3", "2/3", 0.0708], ["O", "6i", 0.1626, 0.8374, 0.3535]], "relaxed_in": "r²SCAN+U (U = 2.5 eV on Fe and 2.7 eV on Mo)", "starting_structure": "a calculated one from the Materials Project"}, "ground_state": {"method": "r²SCAN+U", "program": "dft", "energy_above_hull_meV_per_atom": 0, "magnetic_order": "antiferromagnetic", "kind_of_order_is_decided_in_this_method": false}, "notes_on_the_results": {"notes": ["In the calculated order, spins are opposed in 2/3 of the Fe–Fe pairs at 5.73 Å and in all at 8.03 Å. The real crystal's pattern can be another.", "Spin–orbit coupling is added to the collinear state by second variation. In r²SCAN the spin moments within atomic spheres are Fe ±3.96, O2 ±0.07 μB. This calculation leaves out the U, so its moments and gap differ from the ground state's. Without spin–orbit coupling, and on a rough k-mesh, the gap is about 2.2 eV.", "The easiest direction comes out as a. Spins along [0.50 1 0.08] cost 0.0364 meV per magnetic atom more, and along [−0.10 −0.21 1], the hardest, 0.1398. The barrier between the first two is K = 0.0256 MJ/m³. K is less than semilocal functionals usually miss by in an insulator, so which direction is easier isn't settled. The order has less symmetry than the crystal, and this is for the domain whose spins are reversed by the shortest step along [110] and kept by that along a.", "In meV per magnetic atom, the energy along [0.50 1 0.08] less that along a is made of +0.0050 from spin–orbit coupling in second variation and +0.0314 from the dipolar fields between the atoms (without a sample's shape). Half the change in each element's spin–orbit energy is Cs −0.0002, Fe −0.0001, Mo +0.0038, O +0.0013. That splits what two elements cause together equally between them, and would add up to the first part if second order were exact.", "Orbital moments are means over a site's atoms, projected on orthogonalised (Löwdin) atomic orbitals, in second variation, and positive where parallel to the atom's spin.", "The dipolar part is summed over the spin density of the run without spin–orbit coupling. It leaves out each atom's field on itself, taking an atom to be all the points that lie nearest to it. With touching spheres as the atoms, it would be +0.0315 meV per magnetic atom, in place of +0.0314.", "In its projected form, r²SCAN sees the spin density only along the direction that is being tested, so a tilt of the spins away from that direction has no exchange field.", "The finest k-mesh has 240 points, with a smearing of 0.05 eV. The directions are compared by their free energies at that smearing. The PAW data and the cutoff, of 594 eV, are the defaults of the DFT code.", "The remaining notes are on the crystal's structure and ground state.", "The magnetic order is undecided, since the lowest states are too close to rank with confidence.", "The gap depends on the order: in r²SCAN+U and on the same k-points, another state, with a net moment of 5.0 μB per formula unit, has a gap that is 0.20 eV narrower."]}, "run_times": {"this_property": ["r²SCAN single point (24 atoms, 30 k-points, spin-polarised): 15 s on 8 vCPUs (Intel Xeon).", "NumPy and SciPy, dipolar sum over the spin density: 13 s on 8 vCPUs (Intel Xeon).", "r²SCAN single point with force-theorem magnetic anisotropy, continued from the converged state, 2 runs (24 atoms, 30 k-points, spin-polarised): 71 s and 3.6 min (240-point k-mesh for the non-self-consistent bands) on 8 vCPUs (Intel Xeon).", "Together these used 42 vCPU-minutes."]}}